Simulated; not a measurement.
{"formula": "La3WO6Cl3", "space_group": "P6_3/m", "property": "phonon spectrum", "method": {"name": "harmonic phonons by finite displacements in r²SCAN", "program": "The DFT code for the forces and phonopy 4.13 for the interpolation, with our own scripts for the force constants and sums", "known_error": "In our tests of r²SCAN on insulators without moments, the highest optical frequency at Γ, without any longitudinal shift, was typically 1.3% from the measured one (91 crystals) and the entropy at 298 K 1.2% (62), with nine in ten within about 6 and 4%, but one soft polar mode was 30% too low."}, "notes": ["The force constants are from frozen waves at 4 distinct wavevectors, on a superlattice that is at least 10 Å across.", "The LO–TO splitting is from Born charges and ε∞ found by perturbation theory with r²SCAN.", "The sums over the modes are given whether or not the crystal survives to each temperature, and leave out anharmonicity and thermal expansion.", "An instability between the calculated wavevectors could be missed, as could a weak one to a uniform strain.", "The Debye temperature is that of a Debye spectrum with the same mean frequency, and can lie far from the usual one, which rests on the sound waves.", "The dispersion's lines are in the reciprocal axes of the conventional cell, and run from Γ up to the wave that doubles the primitive cell. A point with * is interpolated, which is least sure for the lowest branches, and can make a real mode imaginary. At ζ = 0 the longitudinal modes have their shift for that direction.", "The values leave out spin–orbit coupling.", "The remaining notes are on the crystal's structure and ground state.", "In a wide-gap oxide of Ti, V, Nb, Ta, Mo or W, the gap in r²SCAN is typically 0 to 15% below the measured edge of absorption, by our tests."], "values": {"has_imaginary_modes": false, "highest_frequency_cm-1": 776, "optical_frequencies_at_gamma_cm-1": [81, 88, 88, 89, 89, 95, 97, 110, 110, 110, 110, 116, 116, 133, 135, 135, 144, 144, 144, 146, 149, 155, 160, 160, 167, 167, 167, 168, 168, 187, 195, 195, 198, 199, 200, 200, 208, 208, 215, 215, 215, 224, 224, 252, 275, 293, 293, 322, 325, 325, 341, 354, 354, 385, 385, 441, 441, 476, 476, 510, 510, 517, 517, 548, 548, 552, 579, 586, 600, 600, 605, 646, 646, 774, 776], "frequencies_at_zone_boundary_cm-1": {"M": [45, 46, 59, 65, 81, 83, 87, 90, 100, 107, 107, 107, 108, 111, 114, 119, 128, 129, 131, 139, 142, 145, 151, 151, 152, 158, 159, 166, 169, 172, 181, 185, 186, 192, 193, 196, 197, 205, 207, 207, 214, 215, 218, 222, 224, 227, 262, 270, 293, 294, 324, 326, 326, 346, 350, 354, 385, 437, 446, 448, 474, 483, 500, 510, 519, 532, 532, 548, 569, 577, 591, 599, 599, 630, 653, 665, 774, 776], "A": [79, 79, 79, 79, 90, 90, 100, 100, 100, 100, 105, 105, 120, 120, 120, 120, 130, 130, 130, 130, 146, 146, 150, 150, 158, 158, 158, 158, 159, 159, 171, 171, 171, 171, 195, 195, 209, 209, 216, 216, 216, 216, 264, 264, 264, 264, 272, 272, 285, 285, 379, 379, 379, 379, 421, 421, 421, 421, 462, 462, 484, 484, 484, 484, 544, 544, 548, 548, 548, 548, 588, 588, 588, 588, 643, 643, 771, 771], "L": [85, 85, 89, 89, 92, 92, 94, 94, 96, 96, 105, 105, 110, 110, 123, 123, 126, 126, 131, 131, 138, 138, 156, 156, 158, 158, 160, 160, 170, 170, 171, 171, 176, 176, 198, 198, 201, 201, 210, 210, 220, 220, 260, 260, 263, 263, 272, 272, 289, 289, 377, 377, 389, 389, 417, 417, 423, 423, 448, 448, 486, 486, 494, 494, 538, 538, 548, 548, 560, 560, 575, 575, 588, 588, 641, 641, 771, 771]}, "dispersion_cm-1": {"(ζ, 0, 0)": {"ζ = 0": [0, 0, 0, 81, 88, 88, 89, 89, 95, 97, 110, 110, 110, 110, 116, 125, 133, 135, 135, 144, 144, 146, 149, 149, 155, 160, 167, 167, 167, 168, 168, 186, 187, 195, 195, 198, 199, 200, 200, 208, 215, 215, 215, 224, 224, 238, 252, 275, 293, 293, 322, 325, 325, 341, 354, 354, 385, 441, 441, 443, 476, 476, 510, 510, 517, 529, 548, 548, 552, 579, 586, 600, 605, 646, 646, 657, 774, 776], "ζ = 1/4*": [27, 28, 50, 72, 77, 86, 88, 92, 96, 103, 108, 110, 110, 111, 117, 121, 131, 133, 136, 137, 144, 146, 149, 153, 154, 157, 163, 166, 168, 170, 175, 186, 189, 190, 192, 197, 200, 203, 204, 208, 210, 216, 217, 223, 225, 233, 256, 273, 292, 294, 323, 326, 326, 343, 353, 354, 385, 438, 443, 447, 475, 479, 510, 511, 514, 528, 541, 548, 560, 583, 585, 600, 603, 637, 650, 663, 774, 776], "ζ = 1/2": [45, 46, 59, 65, 81, 83, 87, 90, 100, 107, 107, 107, 108, 111, 114, 119, 128, 129, 131, 139, 142, 145, 151, 151, 152, 158, 159, 166, 169, 172, 181, 185, 186, 192, 193, 196, 197, 205, 207, 207, 214, 215, 218, 222, 224, 227, 262, 270, 293, 294, 324, 326, 326, 346, 350, 354, 385, 437, 446, 448, 474, 483, 500, 510, 519, 532, 532, 548, 569, 577, 591, 599, 599, 630, 653, 665, 774, 776]}, "(ζ, ζ, 0)": {"ζ = 0": [0, 0, 0, 81, 88, 88, 89, 89, 95, 97, 110, 110, 110, 110, 116, 125, 133, 135, 135, 144, 144, 146, 149, 149, 155, 160, 167, 167, 167, 168, 168, 186, 187, 195, 195, 198, 199, 200, 200, 208, 215, 215, 215, 224, 224, 238, 252, 275, 293, 293, 322, 325, 325, 341, 354, 354, 385, 441, 441, 443, 476, 476, 510, 510, 517, 529, 548, 548, 552, 579, 586, 600, 605, 646, 646, 657, 774, 776], "ζ = 1/3*": [54, 54, 61, 63, 63, 83, 88, 99, 105, 105, 107, 109, 109, 111, 111, 123, 126, 126, 135, 135, 141, 141, 146, 152, 153, 159, 159, 168, 168, 175, 185, 185, 188, 191, 193, 193, 196, 208, 208, 211, 211, 217, 219, 219, 221, 225, 266, 266, 293, 293, 325, 325, 327, 348, 348, 354, 387, 442, 442, 445, 476, 490, 490, 509, 525, 525, 536, 549, 573, 573, 595, 595, 599, 639, 639, 669, 775, 775], "ζ = 1/2": [45, 46, 59, 65, 81, 83, 87, 90, 100, 107, 107, 107, 108, 111, 114, 119, 128, 129, 131, 139, 142, 145, 151, 151, 152, 158, 159, 166, 169, 172, 181, 185, 186, 192, 193, 196, 197, 205, 207, 207, 214, 215, 218, 222, 224, 227, 262, 270, 293, 294, 324, 326, 326, 346, 350, 354, 385, 437, 446, 448, 474, 483, 500, 510, 519, 532, 532, 548, 569, 577, 591, 599, 599, 630, 653, 665, 774, 776]}, "(0, 0, ζ)": {"ζ = 0": [0, 0, 0, 81, 88, 88, 89, 89, 95, 97, 110, 110, 110, 110, 116, 116, 133, 135, 135, 144, 144, 144, 146, 149, 160, 160, 167, 167, 167, 168, 168, 187, 191, 195, 195, 198, 199, 200, 200, 208, 208, 215, 215, 215, 224, 224, 253, 275, 293, 293, 325, 325, 341, 354, 354, 385, 385, 441, 441, 469, 476, 476, 510, 510, 517, 517, 548, 548, 552, 586, 600, 600, 605, 646, 646, 648, 774, 776], "ζ = 1/4*": [42, 42, 77, 88, 88, 88, 98, 100, 100, 100, 105, 105, 109, 109, 120, 120, 132, 133, 133, 136, 142, 142, 152, 152, 152, 153, 162, 162, 165, 169, 169, 173, 186, 186, 192, 196, 205, 211, 211, 213, 218, 218, 233, 233, 248, 248, 262, 275, 288, 290, 355, 355, 366, 366, 393, 395, 395, 435, 435, 473, 473, 475, 507, 507, 521, 521, 545, 556, 556, 567, 585, 585, 623, 628, 628, 649, 772, 774], "ζ = 1/2": [79, 79, 79, 79, 90, 90, 100, 100, 100, 100, 105, 105, 120, 120, 120, 120, 130, 130, 130, 130, 146, 146, 150, 150, 158, 158, 158, 158, 159, 159, 171, 171, 171, 171, 195, 195, 209, 209, 216, 216, 216, 216, 264, 264, 264, 264, 272, 272, 285, 285, 379, 379, 379, 379, 421, 421, 421, 421, 462, 462, 484, 484, 484, 484, 544, 544, 548, 548, 548, 548, 588, 588, 588, 588, 643, 643, 771, 771]}}, "density_of_states": {"bin_width_cm-1": 40, "percent_of_modes": [0, 4, 15, 15, 12, 10, 5, 3, 3, 5, 3, 4, 4, 6, 5, 3, 2, 0, 0, 3]}, "mean_frequency_cm-1": 288, "mean_frequency_by_element_cm-1": {"La": 126, "W": 200, "O": 439, "Cl": 177}, "debye_temperature_of_the_mean_frequency_K": 552, "widest_gap_cm-1": 102, "branch_groups": [{"branches": 48, "range_cm-1": [0, 275], "kinetic_energy_percent": {"La": 37, "Cl": 37, "O": 17, "W": 10}}, {"branches": 2, "range_cm-1": [285, 294], "kinetic_energy_percent": {"O": 83, "Cl": 12}}, {"branches": 26, "range_cm-1": [322, 669], "kinetic_energy_percent": {"O": 94}}, {"branches": 2, "range_cm-1": [771, 776], "kinetic_energy_percent": {"O": 100}}], "zero_point_energy_meV_per_atom": 53.5, "vibrational_free_energy_meV_per_atom": {"50 K": 53, "100 K": 51, "200 K": 38, "298 K": 16, "600 K": -88, "1000 K": -283}, "vibrational_entropy_J_per_K_mol_atoms": {"50 K": 2.0, "100 K": 7.3, "200 K": 17.2, "298 K": 24.8, "600 K": 40.5, "1000 K": 52.8}, "isochoric_heat_capacity_J_per_K_mol_atoms": {"50 K": 4.6, "100 K": 10.9, "200 K": 17.5, "298 K": 20.6, "600 K": 23.6, "1000 K": 24.4}, "isochoric_specific_heat_at_298_K_J_per_g_K": 0.334, "mean_on_site_force_constant_N_per_m": {"La": 157, "W": 667, "O": 208, "Cl": 71}, "rms_displacement_along_one_axis_at_298_K_Å": {"La": 0.074, "W": 0.059, "O": 0.082, "Cl": 0.096}, "rms_displacement_along_one_axis_at_0_K_Å": {"La": 0.034, "W": 0.026, "O": 0.055, "Cl": 0.054}, "rms_displacement_by_axis_at_298_K_Å": {"La": {"c": 0.073, "perpendicular to c": 0.074}, "W": {"c": 0.058, "perpendicular to c": 0.059}, "O": {"c": 0.079, "perpendicular to c": 0.083}, "Cl": {"c": 0.091, "perpendicular to c": 0.098}}}, "measured": ["Measured: highest zone-centre phonon 777 cm⁻¹ (Raman)."], "structure": {"cell": {"a": 9.446, "c": 5.447}, "sites": [["La", "6h", 0.4054, 0.0899, 0.25], ["W", "2c", "1/3", "2/3", 0.25], ["O", "12i", 0.1635, 0.5273, 0.0229], ["Cl", "6h", 0.0476, 0.8062, 0.25]], "relaxed_in": "r²SCAN", "starting_structure": "a measured one from the Crystallography Open Database"}, "ground_state": {"method": "r²SCAN", "program": "dft", "energy_above_hull_meV_per_atom": 0, "magnetic_order": "none"}, "notes_on_the_results": {"notes": ["The optical frequencies at Γ are without the shift of the longitudinal modes, which takes none above the highest.", "The zone's boundary is listed only where a wave doubles the cell. The softest mode there has 55% of its kinetic energy on La, 25% on W and 12% on O, and moves the atoms mostly perpendicular to c."]}, "run_times": {"this_property": ["r²SCAN single point (26 atoms, 72 k-points): 17 s on 4 vCPUs (AMD EPYC).", "r²SCAN single point, 66 runs: from 23 s (26 atoms, 72 k-points) to 62 s (52 atoms, 36 k-points) on 16 vCPUs, summing to 48 min.", "r²SCAN DFPT permittivity and Born charges with their ground state (26 atoms, 45 k-points, further k-points of its own for the field's response): 30 s on 16 vCPUs (AMD EPYC).", "phonopy, phonon spectrum and thermal properties from given force constants (26 atoms): 5 s on 4 vCPUs (AMD EPYC).", "phonopy, phonon density of states from given force constants (26 atoms): 3 s on 4 vCPUs (AMD EPYC).", "phonopy, phonon dispersion from given force constants (26 atoms): 2 s on 4 vCPUs (AMD EPYC).", "Together these used 13 vCPU-hours."]}}